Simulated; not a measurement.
{"what": "Modifying a surface, as before an etch: added I, on bare Rh(111)", "coverage": "4 I atoms in the cell, which is 5.4 per nm², or 1/3 for each (1×1) cell of the unreconstructed face", "series": "The coverage changes, through 1, 3, 4, 6 and 9 in the cell.", "method": "Plane-wave PAW DFT in our DFT code, with a smooth cutoff centred on 570 eV, a shifted 4×4 mesh, a dipole correction, and Gaussian smearing of 0.2 eV, extrapolated to zero. Slabs and gases were relaxed in r²SCAN+rVV10. RPBE and rev-vdW-DF2 are single points on the r²SCAN+rVV10 structures and lattice, and of those only rev-vdW-DF2 has dispersion. The cell keeps the untreated lattice, so a modified layer can be strained. Energies have no zero-point, thermal or spin–orbit terms, and none is a barrier. Each slab's energy had a search for lower electronic states, spin-polarised ones included. Each gas is the lowest of a few shapes, in each functional's own lowest spin, which needn't be the measured ground state.", "starting_surface": "Rh₆₀, over 74.6 Å². The slab was cut from the bulk crystal, with 5 atomic layers. The lowest 2 are held at the bulk's places.", "search": "Basin hopping with short anneals, on the learned potentials PET-MAD-XS and PET-MAD-S (1.6), which have no spin, tried 10,906 structures, with the added atoms on the surface, in its bonds and beneath it. The lowest structures with other added elements were also tried here, first on a learned potential. The surface's own atoms could move, but none was added or lost. A structure didn't count if a molecule had come off, if two like added atoms had bonded, if one lay among the held atoms, or if it stood over 6 Å above the starting top. DFT calculated 11 of them and relaxed 2, with PET-MAD-S choosing the optimiser's steps. The lowest in this cell needn't be the real surface's form, nor one that it can reach.", "known_errors": "This kind's check against measurements passed for structures, and missed for energies and levels. In r²SCAN+rVV10, 25 bond lengths of adatoms on metals, Si and Ge were off by a mean 1.3% (0.03 Å), and the commonest site was right in all 30 layers, though for I on Ni(100) the lowest structure was a rebuilt one, and not the measured overlayer. It overbound H, O, Cl and I on metals by a mean 12% of the bond to the free atom (0.41 eV in 14 cases, against a mark of 8%), and by 28% in the four with a halogen. On those 14, rev-vdW-DF2 erred by 12% and RPBE by 5%. They take the lowest calculated coverage, which can be below the measured one. In r²SCAN+rVV10, eight changes of a work function, ionisation energy or electron affinity were off by a mean 38% (0.51 eV, against a mark of 25%), and 11 of 12 measured signs were right. The largest error was 87% (2.6 eV), for O on diamond, where the search found a rebuilt layer that the real surface needn't have. Against nine measured enthalpies of reactions among main-group gases, the bare electronic energies were off by a mean 2% (0.16 eV) in r²SCAN+rVV10, 8% in RPBE, 5% in rev-vdW-DF2 and 2% in HSE06. Against four of tungsten's fluorides, which also lack spin–orbit coupling, r²SCAN+rVV10 overbound by a mean 7% (0.9 eV). Removal energies haven't been checked against measurements, and aren't etch rates. They can jump by several eV between coverages, with how well the hole heals. Of about 1,600 whose remaining atoms another calculation also reached, a fifth were over 10% lower with the rest in its lowest known form. RPBE's removal energies can be far below the others'. In one test each on Si, TiN and HfO₂, relaxing the slabs in RPBE at its own volume raised them by 1, 5 and 19% (up to 0.65 eV), which closed under a fifth of that difference. A second search, twice as hard and from another seed, ended over 0.05 eV a cell above or below the first in 3 of 78 plain overlayers, and in 33 of 76 rebuilt layers. Those 33 differed by a median 3% of the mean reaction energy (0.04 eV), and four by over 10%. On the same structures and one k-point, VASP differed from our DFT code by a mean 0.7% in both 173 reaction energies (0.01 eV) and 100 removal energies (0.03 eV).", "doubts": ["Some of these results are doubtful; see the notes after them."], "lowest_structure_in_r²SCAN+rVV10": "The added atoms lie on the surface, and break none of its back bonds.", "reaction_energies_eV (negative is downhill)": [{"reaction": "1/2 I₂(g) → I(surface)", "mean_from_the_starting_surface": {"r²SCAN+rVV10": -2.45, "RPBE": -1.46, "rev-vdW-DF2": -2.16}, "methods_on_its_sign": "they agree", "mean_from_3_to_4_in_the_cell": {"r²SCAN+rVV10": -2.35, "RPBE": -1.23, "rev-vdW-DF2": -2.05}}, {"reaction": "I(g) → I(surface)", "mean_from_the_starting_surface": {"r²SCAN+rVV10": -3.49, "RPBE": -2.46, "rev-vdW-DF2": -3.28}, "methods_on_its_sign": "they agree"}, {"reaction": "HI(g) → I(surface) + 1/2 H₂(g)", "mean_from_the_starting_surface": {"r²SCAN+rVV10": -2.4, "RPBE": -1.42, "rev-vdW-DF2": -2.15}, "methods_on_its_sign": "they agree"}], "taking_off_an_atom": {"about": "The energy to take one atom of the surface into the gas, alone or with ligands from within 5 Å. PET-MAD-S ranked up to 12 unlike atoms that have enough within that reach, mostly with only their own and the nearest others, and DFT relaxed what the easiest of those left behind. That had no further search, so each value is an upper bound on its reaction's energy in this cell. A lone atom was taken from a modified site. Bonds and moves are net changes, since a like atom can drop into the hole. Only these products were tried.", "from_this_surface": [{"leaves_as": "Rh(g)", "its_unpaired_electrons_in_r²SCAN+rVV10": 3, "energy_eV": {"r²SCAN+rVV10": 6.87, "RPBE": 5.69, "rev-vdW-DF2": 7.09}, "methods_on_the_sign": "they agree", "bonds_cut": {"Rh–Rh": 9, "Rh–I": 1}, "atoms_tried": 1, "largest_move_of_the_rest_Å": 0.11, "doubts": ["Some of these results are doubtful; see the notes after them."], "notes_on_the_results": {"doubts": ["It's magnetic in r²SCAN+rVV10 (5.2 μB over all atoms) but hardly or not at all in RPBE, so that may be r²SCAN's known excess of magnetism."]}}, {"leaves_as": "RhI₃(g)", "its_unpaired_electrons_in_r²SCAN+rVV10": 0, "energy_eV": {"r²SCAN+rVV10": 9.64, "RPBE": 5.93, "rev-vdW-DF2": 8.73}, "methods_on_the_sign": "they agree", "bonds_cut": {"Rh–I": 8, "Rh–Rh": 9}, "its_ligands": "It had 1 of its 3 ligands, and took 2 from other atoms.", "atoms_tried": 1, "largest_move_of_the_rest_Å": 0.08, "doubts": ["Some of these results are doubtful; see the notes after them."], "with_the_rest_in_its_lowest_known_form": {"about": "Another calculation reached a lower structure of the remaining atoms, by taking Rh off the surface with added I (1 in the cell). Getting there from this one may take several hops, which weren't calculated, or only another order of the spins.", "energy_eV": {"r²SCAN+rVV10": 9.45, "RPBE": 5.9, "rev-vdW-DF2": 8.55}, "doubts": ["Some of these results are doubtful; see the notes after them."], "notes_on_the_results": {"doubts": ["It's magnetic in r²SCAN+rVV10 (10.7 μB over all atoms) but hardly or not at all in RPBE, so that may be r²SCAN's known excess of magnetism.", "In r²SCAN+rVV10 the program warned of: unconfirmed state.", "In RPBE the program warned of: unconfirmed state.", "In rev-vdW-DF2 the program warned of: unconfirmed state."]}}, "notes_on_the_results": {"doubts": ["It's magnetic in r²SCAN+rVV10 (6.7 μB over all atoms) but hardly or not at all in RPBE, so that may be r²SCAN's known excess of magnetism."]}}], "from_the_starting_surface": [{"leaves_as": "Rh(g)", "its_unpaired_electrons_in_r²SCAN+rVV10": 3, "energy_eV": {"r²SCAN+rVV10": 7.18, "RPBE": 6.11, "rev-vdW-DF2": 7.41}, "methods_on_the_sign": "they agree", "bonds_cut": {"Rh–Rh": 9}, "atoms_tried": 1, "largest_move_of_the_rest_Å": 0.04, "doubts": ["Some of these results are doubtful; see the notes after them."], "notes_on_the_results": {"doubts": ["It's magnetic in r²SCAN+rVV10 (10.7 μB over all atoms) but hardly or not at all in RPBE, so that may be r²SCAN's known excess of magnetism.", "In r²SCAN+rVV10 the program warned of: unconfirmed state.", "In RPBE the program warned of: unconfirmed state.", "In rev-vdW-DF2 the program warned of: unconfirmed state."]}}]}, "the_modified_layer": {"about": "All in r²SCAN+rVV10, as means over each group. For the surface's own atoms, two numbers are the values before and after the modification. Bonds are judged by distance. A back bond joins two of the starting surface's atoms, other than H and terminal groups, and counts as broken once it's 25% longer or another atom has gone into it. ICOHP (more negative for a stronger covalent bond, and not a bond energy) and the bond order ICOBI come from our DFT code's own, still provisional projection, and compare only between bonds of the same elements. Bader's charges are left out where their basins are in doubt. Löwdin's depend on the projection, and show only trends.", "added_atoms": [{"atoms": "4 I, bonded to 3 Rh, in an fcc hollow", "height_over_those_Å": 2.18, "Bader_charge_e": -0.12, "Löwdin_charge_e": 0.0, "I–Rh": {"length_Å": 2.687, "ICOHP_eV": -1.74, "ICOBI": 0.3}}], "lowest_and_highest_added_atom_over_the_starting_top_Å": [2.19, 2.19], "mean_distance_to_the_nearest_like_added_atom_Å": {"I": 4.64}, "the_surface's_atoms": [{"atoms": "12 Rh, bonded to 1 I of the added atoms", "rise_Å": 0.01, "Bader_charge_e": [-0.05, 0.01], "change_of_Löwdin_charge_e": 0.04, "size_of_the_Hirshfeld_moment_μB": [0.26, 0.01], "back_bonds_an_atom": {"before": 9.0, "kept": 9.0}, "kept_back_bonds": {"to": "Rh", "length_Å": [2.668, 2.67], "ICOHP_eV": [-1.27, -1.22], "ICOBI": [0.255, 0.23]}}], "broken_back_bonds_in_the_cell": 0, "the_cell's_net_and_summed_absolute_moments_μB": {"before": [8.81, 10.3], "after": [3.7, 5.6], "note": "4.6 of that last sum lies on the held atoms at the slab's back, and not in the modified layer."}}, "levels_eV": {"work_function_before_and_after": {"r²SCAN+rVV10": [5.24, 4.34], "RPBE": [4.99, 4.08], "rev-vdW-DF2": [5.44, 4.37]}, "its_change": {"r²SCAN+rVV10": -0.9, "RPBE": -0.91, "rev-vdW-DF2": -1.07}}, "other_structures": {"others_that_r²SCAN+rVV10_relaxed_to_within_0.01_to_0.2_eV_a_cell": 0, "some_with_other_sites_or_bonds (which needn't be the next lowest)": [{"r²SCAN+rVV10_energy_above_this_one_eV_a_cell": 0.97, "added_atoms": "4 I bonded to 3 Rh. Broken bonds of the surface's own: 24. New ones: 24."}]}, "structure": {"about": "Relaxed in r²SCAN+rVV10, in Cartesian Å, and without its 36 deepest atoms.", "cell": [[9.279, 0.0, 0.0], [-4.639, 8.036, 0.0], [0.0, 0.0, 28.0]], "added": ["I 2.32 6.70 12.89", "I -2.32 6.70 12.89", "I 0.00 2.68 12.89", "I 4.64 2.68 12.89"], "others": ["Rh 1.54 0.02 10.71", "Rh 6.17 0.02 10.71", "Rh -0.78 4.04 10.71", "Rh 3.86 4.04 10.71", "Rh 6.18 5.34 10.71", "Rh 1.54 5.34 10.71", "Rh 8.49 1.32 10.71", "Rh 3.86 1.32 10.71", "Rh -0.75 6.70 10.71", "Rh 3.89 6.70 10.71", "Rh 1.57 2.68 10.71", "Rh 6.21 2.68 10.71", "Rh 3.10 0.01 8.55", "Rh 7.74 0.01 8.55", "Rh 0.78 4.02 8.55", "Rh 5.42 4.02 8.55", "Rh 0.78 1.33 8.55", "Rh 5.42 1.33 8.55", "Rh -1.54 5.35 8.55", "Rh 3.10 5.35 8.55", "Rh 5.41 6.70 8.55", "Rh 0.77 6.70 8.55", "Rh 7.72 2.68 8.55", "Rh 3.09 2.68 8.55"]}, "notes_on_the_results": {"doubts": ["It's magnetic in r²SCAN+rVV10 (5.6 μB over all atoms) but hardly or not at all in RPBE, so that may be r²SCAN's known excess of magnetism.", "Of the starting surface: It's magnetic in r²SCAN+rVV10 (10.3 μB over all atoms) but hardly or not at all in RPBE, so that may be r²SCAN's known excess of magnetism."]}, "run_times": ["r²SCAN+rVV10 relaxation of the starting surface in our DFT code, with other functionals' single points (60 atoms): 2,460 s on 16 vCPUs (AMD EPYC).", "r²SCAN+rVV10 relaxations of a gas in our DFT code, with other functionals' single points, 6 runs (1 to 4 atoms): 29 to 3,798 s each on 8 vCPUs (AMD EPYC).", "relaxations with the treatment undone, on the learned potential PET-MAD-S (1.6): 22 s on 32 vCPUs (AMD EPYC 9755).", "r²SCAN+rVV10 relaxations of the surfaces that products leave behind, in our DFT code, with other functionals' single points, 2 runs (59 to 60 atoms): 1,596 to 5,612 s each on 32 vCPUs (AMD EPYC, Intel Xeon).", "basin hopping on the learned potentials PET-MAD-XS and PET-MAD-S (1.6), 2 runs (64 atoms): 663 to 845 s each on 16 vCPUs (AMD EPYC).", "r²SCAN+rVV10 relaxations of a coverage's candidates in our DFT code, with other functionals' single points (64 atoms): 13,432 s on 32 vCPUs (Intel Xeon).", "relaxations with a learned potential, and not DFT, 2 runs (64 atoms): 1 s each on one shared H100."]}